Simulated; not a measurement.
{"formula": "YAg6Sn6", "space_group": "Immm", "property": "Mössbauer parameters", "of": {"nucleus": "119Sn"}, "method": {"name": "r²SCAN", "program": "dft", "known_error": "In our tests its isomer shifts missed 27 measured ones by 0.12 mm/s on average, and its splittings were typically a quarter off, and too large for tin(II)."}, "notes": ["The parameters are for atoms at rest. Velocities are for the γ ray of 23.87 keV. The splitting has the sign of eQVzz, for the excited level's tabulated quadrupole moment Q of −132 mb (Stone, IAEA, INDC(NDS)-0833, 2021). A site's number counts its element's sites in the structure's order.", "The isomer shift is against CaSnO₃ or SnO₂, from the density at the nucleus by a straight line that is fitted to the measured shifts of 27 sites. How well it ranks similar crystals hasn't been tested.", "Spin–orbit coupling is left out, which can move the gradients at and beside Sn. In our tests it moved some heavy elements' by next to nothing, and Bi's in Bi₂Se₃ by over half.", "The remaining notes are on the crystal's structure and ground state.", "r²SCAN puts grey tin, the reference for Sn, about 0.1 eV per atom too far below white tin, the metal (against the real difference in Mehl et al., arXiv:2010.07168). So a metal's formation energy can be about 0.1 eV too high for each Sn atom, as our fit to measured intermetallics also finds, with a wide scatter. That changes its energy above the hull only where elemental Sn is a competing phase."], "structure": {"cell": {"a": 5.927, "b": 9.487, "c": 10.199}, "sites": [["Y", "2a", 0, 0, 0], ["Ag", "4h", 0, 0.2365, 0.5], ["Ag", "8k", 0.25, 0.25, 0.25], ["Sn", "4g", 0, 0.3456, 0], ["Sn", "4i", 0, 0, 0.3216], ["Sn", "4j", 0.5, 0, 0.154]], "relaxed_in": "r²SCAN", "starting_structure": "a calculated one from the Alexandria database"}, "values": {"sites": {"Sn1": {"isomer_shift_mm_per_s": 2.4, "quadrupole_splitting_mm_per_s": 1.02, "Vzz_1e21_V_per_m2": -12.4, "asymmetry": 0.04, "Vzz_axis": "along b (along its bonds to Sn and Y)"}, "Sn2": {"isomer_shift_mm_per_s": 2.46, "quadrupole_splitting_mm_per_s": -1.45, "Vzz_1e21_V_per_m2": 17.3, "asymmetry": 0.24, "Vzz_axis": "along a"}, "Sn3": {"isomer_shift_mm_per_s": 2.22, "quadrupole_splitting_mm_per_s": -0.73, "Vzz_1e21_V_per_m2": 8.04, "asymmetry": 0.76, "Vzz_axis": "along c (towards a neighbouring Sn)"}}, "mean_isomer_shift_mm_per_s": 2.36}, "ground_state": {"method": "r²SCAN", "program": "dft", "energy_above_hull_meV_per_atom": 104, "magnetic_order": "none"}, "notes_on_the_results": {"notes": ["By Löwdin's projections, Sn1's valence shell holds 1.62 s and 2.86 p electrons, of which the p orbital along the axis of Vzz holds 0.96 electrons, and the two across it 0.95 each on average; Sn2's valence shell holds 1.66 s and 2.84 p electrons, of which the p orbital along the axis of Vzz holds 0.76 electrons, and the two across it 1.04 each on average; Sn3's valence shell holds 1.57 s and 2.98 p electrons, of which the p orbital along the axis of Vzz holds 0.86 electrons, and the two across it 1.06 each on average. These counts move charge from anions to cations, so they compare only between sites with like neighbours, and to about 0.03 electron. In our tests such counts followed large changes of a gradient, but not always those of about 10%. In a few test crystals an s electron was worth about +3.6 mm/s of shift, and a p electron −0.4."]}, "run_times": {"this_property": ["r²SCAN single point with electric field gradients, 2 runs (13 atoms): 13 s (320 k-points) and 23 s (720 k-points) on 16 vCPUs (Intel Xeon).", "r²SCAN single point (13 atoms, 320 k-points): 11 s on 16 vCPUs (AMD EPYC).", "Together these used 13 vCPU-minutes."]}}